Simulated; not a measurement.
{"formula": "MnNbF6", "space_group": "Fm-3m", "property": "Bader charges", "method": {"name": "r²SCAN+U (U = 1.7 eV on Mn), with Bader's analysis of the density", "program": "our DFT code", "known_error": "In our tests on over 100 crystals, our DFT code's and VASP's mean charges of an element differed by 0.01 e in the median, and by about 0.3 e at most, in perchlorates, where our DFT code's match a calculation with all the electrons."}, "notes": ["A Bader charge is not an oxidation state: in a salt it's usually smaller, and in an alloy it also counts how the atoms share the space.", "Our own script averages the atoms' charges, and gives any maximum of the density on a bond between two like atoms of a non-metal or metalloid to those atoms.", "The remaining notes are on the crystal's structure and ground state.", "r²SCAN+U can choose the wrong magnetic order, or give one to a crystal that really has none."], "caution": "The crystal's structure or ground state is in some doubt; see the notes after the results.", "structure": {"cell": {"a": 8.187}, "sites": [["Mn", "4a", 0, 0, 0], ["Nb", "4b", 0.5, 0.5, 0.5], ["F", "24e", 0.2576, 0, 0]], "relaxed_in": "r²SCAN+U (U = 1.7 eV on Mn)", "starting_structure": "a calculated one from the Materials Cloud three-dimensional crystals database, as copied in the data set Massive Atomic Diversity"}, "values": {"mean_charges_e": {"Mn": 1.71, "Nb": 2.76, "F": -0.74}, "mean_basin_volumes_Å3": {"Mn": 10.0, "Nb": 10.4, "F": 16.6}}, "ground_state": {"method": "r²SCAN+U", "program": "our DFT code", "energy_above_hull_meV_per_atom": 7, "magnetic_order": "antiferromagnetic"}, "notes_on_the_results": {"notes": ["The basins leave out 13% of the cell, where the density is under 0.001 electrons per bohr³.", "The remaining notes are on the crystal's structure and ground state.", "The crystal lies 7 meV per atom above another structure of this formula, a measured one (COD 1507759) in space group R-3.", "A distortion to a lower symmetry shifts atoms by up to 0.05 Å, which is averaged out in the structure that is given.", "The crystal has moments on Nb, which has no U, and in our tests on such compounds the gap in r²SCAN+U was typically a third of HSE06's."]}, "run_times": {"this_property": ["Our DFT code, r²SCAN+U single point with Bader charges (16 atoms, 150 k-points, spin-polarised): 22 s on 4 vCPUs (AMD EPYC)."]}}